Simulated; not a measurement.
{"step": "Ir(C2H4)2(Cp)* + H* → Ir(C2H4)2* + CpH*", "abbreviations": {"CpH": "cyclopentadiene, C5H6", "Cp": "cyclopentadienyl, C5H5"}, "face": "IrAl(110)", "about": "Part of a network of reactions for the thermal atomic layer deposition of IrAl on itself. The slab was cut from the crystal at rev-vdW-DF2's lattice (a = 3.006 Å), and is 6.5 Å thick, with its lowest 50% of atoms held and Al and Ir outermost. In rev-vdW-DF2 it had the lowest surface energy, by only 1 to 3%, of 8 endings of 5 low-index faces that aren't polar, each in its smallest cell, at chemical potentials midway between those of the film's equilibria with its two neighbouring solids. In rev-vdW-DF2's tests of this slab with Cl, CO and an adatom, a finer k-mesh than the energies' moved an energy of adsorption by up to 0.04 eV (2.2%), a wider cell (where the site was the same) by 0.02 eV (1.0%), and more held layers by 0.08 eV (4.1%), where the percentages are of those energies' mean size.", "method": "Plane-wave PAW DFT in our DFT code. rev-vdW-DF2 made the structures and vibrations, from starts that learned potentials proposed, and r²SCAN+rVV10, optB88-vdW and RPBE are single points on those structures. optB88-vdW is close kin to rev-vdW-DF2, so their agreement shows little, and RPBE has no dispersion, so it binds large fragments too weakly. A star marks what is adsorbed. Each fragment is alone in its cell on a clean face, where a film that grows is crowded and rough. Energies are electronic, with no zero-point energy unless they say so. The slab is Al56Ir56, with its lowest 56 atoms held, in a cell of 1.79 nm² by 27.5 Å, with a dipole correction. Its k-mesh is 2×2 shifted for structures and 2×2 shifted for energies, which are extrapolated from a Gaussian smearing of 0.2 eV. Each energy had a search for lower electronic states. rev-vdW-DF2's also tested for a magnet, and the other methods have spin only where it found one. Wavenumbers are with the slab held still, so by the reduced mass the stretch of a bond to one of its atoms is too low, by up to about half where that atom is much the lighter. Reactants and products are each at their lowest found, and apart, from runs that aren't among those timed here. For a metal complex that any cycle doses, a whole silane, H2, O2, O3 and N2O, that is only among the forms in which it lands from the gas. Atoms count as bonded within 1.22 times the sum of their covalent radii plus 0.1 Å, and hollows of different stacking aren't told apart.", "search": "The learned potential PET-MAD began 64 scans, and refined the lowest. Another learned potential climbed from 32 copies of the lowest tops. DFT tried 1 of the lowest paths, and a lower one may exist. Moves between sites and conformers are taken to be faster than the step. One calculator jumped between all these structures, which is the likely cause of any warning on its trajectory's energy.", "known_errors": ["Against 15 barriers of small molecules on Ru, Rh, Ir and NiAl, derived from measurements (three are those of functionals that match molecular beams, one of them RPBE), the mean absolute error was 0.41 eV (46% of the mean size) in rev-vdW-DF2, 0.50 (55%) in r²SCAN+rVV10, 0.35 (39%) in optB88-vdW and 0.16 (18%) in RPBE. On average rev-vdW-DF2 put the 7 from the gas 0.56 eV (77%) too low, the 5 splittings on the surface 0.29 eV (31%) too low and the 3 recombinations 0.28 eV (22%) too high. In rev-vdW-DF2, 29 differences between them of over 0.2 eV (0.87 on average) were 58% off, and 86% had the right sign. So rev-vdW-DF2 missed our pass mark (0.2 eV and 25%, with differences under 50% off and 85% right in sign). RPBE met it. Trends between faces are barely tested. No measured case had a halogen, a precursor or a large ligand, or was on Mo or a silicide.", "In all 26 whole reactions that were checked against tabulated enthalpies (of metal halides, carbonyls and RuO₄), all four methods put the way from the gaseous precursor to the film too far uphill, by a mean 1.6 to 1.9 eV a molecule (47% to 57% of the mean size). Their spread doesn't show this error, and how it's shared among the steps is unknown.", "A random 162 steps were searched again on PET-MAD alone, about three times as hard and from another seed. In rev-vdW-DF2 its top was over 0.1 eV lower (about 14% of a typical barrier) in 24, and that much higher in 11. Only 10 of the lower ones were converged saddles that lead to the products, and those were at most 0.5 eV lower.", "As a test of the program alone, VASP made r²SCAN+rVV10 single points on the same structures for 1099 steps of smaller fragments without spin. Its barriers differed from our DFT code's by a mean 0.004 eV (0.6% of their mean size), and by at most 0.03."], "outcome": "The top is a saddle that was converged on DFT's forces, with a negative curvature along its mode. DFT relaxations from its two sides gave the structures before and after it. Those could stop at 0.05 eV/Å, so either may be a shelf and no true minimum. It's the highest point of a path of several stages, not all of which DFT followed. The reactants are still whole on both sides of this saddle, so it only changes how they're bound. ", "top_above_the_reactants_eV": {"rev-vdW-DF2": 0.99, "r²SCAN+rVV10": 0.98, "optB88-vdW": 1.03, "RPBE": 1.72, "range": "0.74 eV, 63% of their mean size (0.05 eV without RPBE)"}, "reaction_energy_eV": {"rev-vdW-DF2": -2.15, "r²SCAN+rVV10": -2.41, "optB88-vdW": -2.03, "RPBE": -1.35, "range": "1.06 eV, 53% of their mean size (0.38 eV without RPBE)", "signs": "agree"}, "rates": {"about": "By transition-state theory, at kT/h over the highest in free energy of the top and the two sides, with no tunnelling, diffusion or count of equivalent paths. Where two fragments meet, a constant is per site, and is to be multiplied by both coverages. The adsorbate's atoms vibrate harmonically on a rigid slab, with imaginary modes and those under 50 cm⁻¹ raised to that, which understates the entropy of what is loosely bound.", "°C": [200, 300, 400], "forward": {"rev-vdW-DF2_zero_point_change_to_the_top_eV": 0.05, "rev-vdW-DF2_prefactor_over_the_top_at_300_°C_per_s": "3.6e+10", "log10_rate_constant_per_s": {"rev-vdW-DF2": [-0.4, 1.4, 2.7], "r²SCAN+rVV10": [-0.3, 1.5, 2.8], "optB88-vdW": [-0.8, 1.1, 2.4], "RPBE": [-8.2, -5.0, -2.8], "range": [7.9, 6.5, 5.6], "range_without_RPBE": [0.5, 0.4, 0.4]}}, "backward": {"rev-vdW-DF2_zero_point_change_to_the_top_eV": -0.06, "rev-vdW-DF2_prefactor_over_the_top_at_300_°C_per_s": "1.8e+12", "log10_rate_constant_per_s": {"rev-vdW-DF2": [-20.6, -14.9, -10.9], "r²SCAN+rVV10": [-23.2, -17.0, -12.7], "optB88-vdW": [-19.7, -14.1, -10.2], "RPBE": [-19.9, -14.3, -10.3], "range": [3.5, 2.9, 2.5], "range_without_RPBE": [3.5, 2.9, 2.5]}}}, "in_rev-vdW-DF2": {"apart": {"Ir(C2H4)2(Cp)*": "C to 1 Ir", "H*": "H to 1 Ir", "Ir(C2H4)2*": "Ir to 2 Al and 2 Ir", "CpH*": "C to 1 Ir (×4)"}, "along_the_path": {"before": {"eV_against_the_top_on_the_structures_mesh": -0.27, "parting_Ir1–C14_Å": 2.2, "forming_C20–H24_Å": 2.22, "bonded": "C to 1 Ir; H to 1 Al and 1 Ir"}, "top": {"eV_against_the_top_on_the_structures_mesh": 0.0, "parting_Ir1–C14_Å": 2.12, "forming_C20–H24_Å": 2.31, "bonded": "Ir to 1 Al and 1 Ir; C to 1 Ir; H to 1 Al and 1 Ir"}, "after": {"eV_against_the_top_on_the_structures_mesh": -1.14, "parting_Ir1–C14_Å": 2.29, "forming_C20–H24_Å": 2.4, "bonded": "Ir to 2 Al and 1 Ir; C to 1 Ir; C to 1 Al; H to 1 Ir"}}, "at_the_top": {"bonds_to_the_slab_Å": {"Ir1–Ir(s)": [3.0], "Ir1–Al(s)": [3.1], "C20–Ir(s)": [2.19], "H24–Ir(s)": [1.63], "H24–Al(s)": [1.95]}, "own_bonds_Å": {"Ir1–C2": 2.13, "Ir1–C5": 2.15, "C2–C5": 1.42, "Ir1–C8": 2.16, "Ir1–C11": 2.16, "C8–C11": 1.42, "Ir1–C14": 2.12, "Ir1–C16": 2.5, "C14–C16": 1.44, "C16–C18": 1.37, "C18–C20": 1.5, "Ir1–C22": 2.29, "C14–C22": 1.46, "C20–C22": 1.53}, "bader_charge_e": -0.5, "bader_charges_e": {"Ir1": 0.4, "C2": -0.07, "C5": -0.14, "C8": -0.11, "C11": -0.09, "C14": -0.08, "C16": -0.07, "C18": -0.04, "C20": -0.12, "C22": -0.27}, "work_function_eV": {"clean": 5.18, "with_it": 4.1}, "d_band_centre_of_the_bonded_atoms_when_clean_eV": -1.7, "largest_move_of_a_slab_atom_Å": 0.17, "wavenumbers_cm-1": "122i 31 43 65 81 115 158 169 204 219 230 256 282 306 354 401 428 495 501 544 584 608 746 758 774 793 797 809 834 865 890 895 903 923 929 938 960 980 991 1006 1013 1032 1046 1066 1115 1175 1181 1184 1190 1209 1237 1297 1369 1389 1418 1454 1471 1486 1873 2828 2864 2992 3005 3007 3022 3052 3075 3090 3091 3105 3117 3130", "structure_Å": "Ir1 0.00 0.00 2.69; C2 1.52 -1.16 3.65; H3 1.58 -0.98 4.72; H4 1.44 -2.21 3.35; C5 2.13 -0.25 2.73; H6 2.63 0.65 3.08; H7 2.64 -0.71 1.87; C8 0.43 2.10 2.98; H9 1.35 2.44 2.51; H10 -0.45 2.69 2.73; C11 0.46 1.43 4.24; H12 1.43 1.23 4.72; H13 -0.36 1.55 4.94; C14 -1.13 -1.33 3.89; H15 -0.64 -1.83 4.73; C16 -2.09 -0.26 4.04; H17 -2.17 0.39 4.91; C18 -2.89 -0.21 2.93; H19 -3.69 0.52 2.80; C20 -2.66 -1.38 2.03; H21 -3.45 -2.13 2.26; C22 -1.31 -1.88 2.56; H23 -0.96 -2.89 2.33; H24 -3.91 0.18 0.87; Al(s) -0.51 -1.67 0.13; Ir(s) -0.57 0.92 -0.11; Ir(s) -3.05 -0.85 -0.06; Al(s) -5.59 0.00 -0.10"}}, "notes": ["Ir(C2H4)2(Cp)* is taken as it lands from the gas, with no full bond from its Ir to the slab. A form with one may be much lower, and may be the one in which it lands on another face.", "Whatever has over nine atoms other than H is in a wider cell than the rest. Each energy is taken against its own cell's clean slab."], "run_times": ["a search for a fragment's poses with the learned potential PET-MAD (135 atoms): 929 s on 16 vCPUs (AMD EPYC).", "a search for a step's saddles with the learned potential PET-MAD (136 atoms): 4,914 s on 16 vCPUs (AMD EPYC).", "rev-vdW-DF2 search for a saddle and its ends in our DFT code, with the learned potential PET-MAD choosing the steps (136 atoms): 8,307 s on 16 vCPUs (AMD EPYC).", "rev-vdW-DF2 relaxation of a slab in our DFT code (112 atoms): 81 s on 16 vCPUs (AMD EPYC).", "rev-vdW-DF2 single point on a slab in our DFT code, with a search for lower electronic states, 3 runs (112 to 136 atoms): 55 to 534 s each on 16 vCPUs (AMD EPYC).", "r²SCAN+rVV10 single point on a slab in our DFT code, with a search for lower electronic states, 2 runs (112 to 136 atoms): 202 to 372 s each on 16 vCPUs (AMD EPYC, Intel Xeon).", "optB88-vdW single point on a slab in our DFT code, with a search for lower electronic states, 2 runs (112 to 136 atoms): 67 to 88 s each on 16 vCPUs (AMD EPYC).", "RPBE single point on a slab in our DFT code, with a search for lower electronic states, 2 runs (112 to 136 atoms): 48 to 83 s each on 16 vCPUs (AMD EPYC).", "searches for saddles and their ends with a learned potential, and not DFT (136 atoms): 29 s on one shared H100.", "rev-vdW-DF2 force constants of an adsorbate by finite differences in our DFT code, 4 runs (136 atoms): 1,278 to 3,318 s each on 16 vCPUs (AMD EPYC, Intel Xeon)."]}